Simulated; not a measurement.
{"layers_of": "SiF", "formula": "SiF", "series": "Only the coverage changes.", "face": "Ir(111)", "about": "Part of a network of reactions for the thermal atomic layer deposition of Ir on itself. The slab was cut from the crystal at rev-vdW-DF2's lattice (a = 3.859 Å), and is 11.1 Å thick, with its lowest 67% of atoms held. In rev-vdW-DF2's tests of this slab with Cl, CO and an adatom, a finer k-mesh than the energies' moved an energy of adsorption by up to 0.02 eV (1.0%), a wider cell (where the site was the same) by 0.05 eV (2.3%), and more held layers by 0.06 eV (2.9%), where the percentages are of those energies' mean size.", "method": "Plane-wave PAW DFT in our DFT code. rev-vdW-DF2 made the structures and vibrations, from starts that learned potentials proposed, and r²SCAN+rVV10, optB88-vdW and RPBE are single points on those structures. optB88-vdW is close kin to rev-vdW-DF2, so their agreement shows little. RPBE has no dispersion, so it binds large fragments too weakly, to the slab and to each other. A star marks what is adsorbed. Energies are electronic, with no zero-point energy unless they say so. PET-MAD ran with D3 dispersion. The slab is Ir96, with its lowest 64 atoms held, in a cell of 1.03 nm² by 27.5 Å, with a dipole correction. Its k-mesh is 2×2 shifted for structures and 3×3 shifted for energies, which are extrapolated from a Gaussian smearing of 0.2 eV. Each energy had a search for lower electronic states. rev-vdW-DF2's also tested for a magnet, and the other methods have spin only where it found one. Each layer is the lowest that was found with every copy whole and touching the slab, and with no atom of the slab over about 1.8 Å from its site. It has to repeat with the cell, so an order that doesn't fit is missed. Copies may not come within bonding distance, of about 1.25 single bonds, except by metal, Si or B atoms, or as bare P. Nothing here tests a layer against breaking up, or against a compound of the film.", "known_errors": ["Against 9 binding energies of H, O and small molecules on Ru, Rh and Ir, derived from measurements, the mean absolute error was 0.33 eV (29% of the mean size) in rev-vdW-DF2, 0.49 (43%) in r²SCAN+rVV10, 0.33 (29%) in optB88-vdW and 0.29 (25%) in RPBE. In rev-vdW-DF2, all of them were too strong. RPBE's error is mostly that of NH₃ and two alkanes, which it binds too weakly or not at all. In rev-vdW-DF2, 7 differences between them of over 0.2 eV (0.61 on average) were 25% off, and 100% had the right sign. So rev-vdW-DF2 missed our pass mark (0.2 eV and 25%, with differences under 50% off and 85% right in sign). Trends between faces are barely tested. No measured case had a halogen, a precursor or a large ligand, or was on Mo or a compound.", "Against the 7 densest layers seen in vacuum on Ru and Rh, the mean absolute error was 0.10 of a layer (17% of the mean size) in rev-vdW-DF2, 0.14 (23%) in r²SCAN+rVV10, 0.10 (17%) in optB88-vdW and 0.08 (14%) in RPBE. Ours end where one more molecule binds by under 30 kT, partly at assumed temperatures, and Cl's and Br's were 56% and 31% too dense in rev-vdW-DF2, though slow sticking may limit the measured ones. Against 2 measured falls of binding with coverage on Ru, the mean absolute error was 0.18 eV (41% of the mean size) in rev-vdW-DF2, 0.15 (34%) in r²SCAN+rVV10, 0.18 (40%) in optB88-vdW and 0.07 (16%) in RPBE. So rev-vdW-DF2 met our pass mark (20% in the layers, and 0.2 eV and 50% in the falls). No measured case was of a large ligand, or on Mo or a compound.", "For 42 random fragments and faces, a search twice as long from another seed differed by 0.010 eV a copy on average over 216 counts (4% of their mean change with coverage), and 0.24 at worst, where no atom of the slab had moved by over 0.8 Å. Where one had, it was 0.037 eV a copy on average over 69 counts (11% of their mean change with coverage), and 0.23 at worst.", "In 54 random cases with no spin in the narrower cells, VASP's r²SCAN+rVV10 gave the changes in a copy's mean energy with coverage within 0.011 eV of this program's on average (2.4% of their mean size), and 0.05 eV at worst."], "search": "At each count the learned potential PET-MAD began 64 to 96 relaxations, of ordered and random arrangements and of changes to the lowest. Another learned potential also ranked the lowest, with short anneals. DFT relaxed up to 7 of each count, and a lower one may exist.", "reaction": "HF(g) + SiH4(g) → SiF* + 2.5 H2(g)", "how_to_read": "A further copy's energy is the mean for those added since the row before. Structures have z from the clean slab's highest atom. Only the last listed copy vibrates, with everything else still, and it needn't be a typical one.", "clean_face_in_rev-vdW-DF2": {"sides_Å": [[10.91, 0.0], [-5.46, 9.45]], "repeats_of_its_smallest_cell": 16, "work_function_eV": 5.75, "highest_atoms_Å": "Ir 0.00 0.00 -2.18; Ir -1.36 2.36 -2.18; Ir -2.72 4.72 -2.18; Ir -4.09 7.09 -2.18; Ir 2.73 0.00 -2.18; Ir 1.37 2.36 -2.18; Ir 0.00 4.72 -2.18; Ir -1.36 7.09 -2.18; Ir 5.46 0.00 -2.18; Ir 4.10 2.36 -2.18; Ir 2.73 4.72 -2.18; Ir 1.37 7.09 -2.18; Ir 8.19 0.00 -2.18; Ir 6.83 2.36 -2.18; Ir 5.46 4.72 -2.18; Ir 4.10 7.09 -2.18; Ir 0.01 1.57 0.00; Ir -1.35 3.93 0.00; Ir -2.72 6.29 0.00; Ir -4.08 8.66 0.00; Ir 2.74 1.57 0.00; Ir 1.38 3.93 0.00; Ir 0.01 6.29 0.00; Ir -1.35 8.66 0.00; Ir 5.47 1.57 0.00; Ir 4.11 3.93 0.00; Ir 2.74 6.29 0.00; Ir 1.38 8.66 0.00; Ir 8.20 1.57 0.00; Ir 6.83 3.93 0.00; Ir 5.47 6.29 0.00; Ir 4.11 8.66 0.00"}, "layers": [{"copies": 1, "per_nm²": 1.0, "each_further_copy_eV": {"rev-vdW-DF2": -3.32, "r²SCAN+rVV10": -3.64, "optB88-vdW": -3.24, "RPBE": -2.77, "range": "0.87 eV, 27% of their mean size (0.40 eV without RPBE)", "signs": "agree"}, "in_rev-vdW-DF2": {"copies_by_their_bonds": {"Si to 3 Ir": 1}, "bonds_to_the_slab_Å": {"Si–Ir": "2.33"}, "mean_bader_charge_e": 1.09, "work_function_eV": 5.81, "largest_move_of_a_slab_atom_Å": 0.12, "the_last_copy's_wavenumbers_cm-1": "108 108 250 256 305 906", "structure_Å": "F 4.12 7.08 3.29; Si 4.12 7.08 1.70"}}, {"copies": 4, "per_nm²": 3.9, "each_further_copy_eV": {"rev-vdW-DF2": -3.2, "r²SCAN+rVV10": -3.53, "optB88-vdW": -3.13, "RPBE": -2.65, "range": "0.88 eV, 28% of their mean size (0.40 eV without RPBE)", "signs": "agree"}, "mean_of_all_copies_eV": {"rev-vdW-DF2": -3.23, "r²SCAN+rVV10": -3.56, "optB88-vdW": -3.16, "RPBE": -2.68}, "in_rev-vdW-DF2": {"copies_by_their_bonds": {"Si to 3 Ir": 4}, "bonds_to_the_slab_Å": {"Si–Ir": "2.30 to 2.35"}, "to_the_nearest_other_copy_Å": "3.34 to 3.35", "mean_bader_charge_e": 1.14, "work_function_eV": 5.8, "largest_move_of_a_slab_atom_Å": 0.19, "the_last_copy's_wavenumbers_cm-1": "117 118 293 297 326 918", "structure_Å": "F 4.10 6.86 3.34; Si 4.11 6.88 1.75; F 6.65 2.46 3.35; Si 6.66 2.45 1.76; F 1.57 2.47 3.34; Si 1.55 2.45 1.75; F 9.56 0.78 3.45; Si 9.56 0.78 1.86"}}, {"copies": 6, "per_nm²": 5.8, "each_further_copy_eV": {"rev-vdW-DF2": -2.98, "r²SCAN+rVV10": -3.32, "optB88-vdW": -2.91, "RPBE": -2.41, "range": "0.91 eV, 31% of their mean size (0.41 eV without RPBE)", "signs": "agree"}, "mean_of_all_copies_eV": {"rev-vdW-DF2": -3.15, "r²SCAN+rVV10": -3.48, "optB88-vdW": -3.08, "RPBE": -2.59}, "in_rev-vdW-DF2": {"copies_by_their_bonds": {"Si to 3 Ir": 6}, "bonds_to_the_slab_Å": {"Si–Ir": "2.28 to 2.36"}, "to_the_nearest_other_copy_Å": "3.25 to 3.35", "mean_bader_charge_e": 1.15, "work_function_eV": 5.74, "largest_move_of_a_slab_atom_Å": 0.2, "the_last_copy's_wavenumbers_cm-1": "118 120 291 302 327 915", "structure_Å": "F 4.11 6.84 3.35; Si 4.11 6.86 1.76; F 4.11 0.77 3.45; Si 4.11 0.76 1.86; F 6.83 2.55 3.39; Si 6.83 2.54 1.79; F 1.37 2.55 3.39; Si 1.37 2.54 1.79; F -1.35 6.84 3.35; Si -1.35 6.86 1.76; F 9.56 0.77 3.45; Si 9.56 0.76 1.86"}}, {"copies": 8, "per_nm²": 7.8, "each_further_copy_eV": {"rev-vdW-DF2": -2.56, "r²SCAN+rVV10": -2.86, "optB88-vdW": -2.46, "RPBE": -1.89, "range": "0.97 eV, 40% of their mean size (0.40 eV without RPBE)", "signs": "agree"}, "mean_of_all_copies_eV": {"rev-vdW-DF2": -3.0, "r²SCAN+rVV10": -3.32, "optB88-vdW": -2.92, "RPBE": -2.41}, "in_rev-vdW-DF2": {"copies_by_their_bonds": {"Si to 3 Ir": 8}, "bonds_to_the_slab_Å": {"Si–Ir": "2.27 to 2.38"}, "to_the_nearest_other_copy_Å": "2.89 to 3.18", "contacts_of_bonding_length_between_copies": {"Si–Si": 1}, "mean_bader_charge_e": 1.13, "work_function_eV": 5.8, "largest_move_of_a_slab_atom_Å": 0.33, "the_last_copy's_wavenumbers_cm-1": "108 122 271 298 315 899", "structure_Å": "F -2.97 9.51 3.37; Si -2.90 9.45 1.77; F 9.87 2.46 3.35; Si 9.79 2.43 1.76; F 1.36 5.73 3.47; Si 1.37 5.61 1.88; F 6.62 2.22 3.40; Si 6.69 2.20 1.81; F -1.30 6.97 3.41; Si -1.31 7.04 1.82; F 6.82 5.51 3.45; Si 6.82 5.48 1.85; F 4.13 7.29 3.39; Si 4.12 7.27 1.80; F 3.10 3.04 3.42; Si 2.99 3.12 1.83"}}, {"copies": 10, "per_nm²": 9.7, "each_further_copy_eV": {"rev-vdW-DF2": -2.01, "r²SCAN+rVV10": -2.31, "optB88-vdW": -1.9, "RPBE": -1.31, "range": "1.00 eV, 53% of their mean size (0.41 eV without RPBE)", "signs": "agree"}, "mean_of_all_copies_eV": {"rev-vdW-DF2": -2.8, "r²SCAN+rVV10": -3.12, "optB88-vdW": -2.72, "RPBE": -2.19}, "in_rev-vdW-DF2": {"copies_by_their_bonds": {"Si to 3 Ir": 10}, "bonds_to_the_slab_Å": {"Si–Ir": "2.25 to 2.43"}, "to_the_nearest_other_copy_Å": "2.89 to 3.04", "contacts_of_bonding_length_between_copies": {"Si–Si": 2}, "mean_bader_charge_e": 1.13, "work_function_eV": 5.75, "largest_move_of_a_slab_atom_Å": 0.4, "the_last_copy's_wavenumbers_cm-1": "104 122 232 305 339 892", "structure_Å": "F 3.93 0.53 3.45; Si 4.04 0.64 1.86; F 5.24 3.28 3.48; Si 5.30 3.24 1.88; F 4.05 6.69 3.45; Si 4.07 6.82 1.86; F -5.12 9.26 3.49; Si -5.17 9.29 1.89; F -1.31 7.06 3.37; Si -1.34 7.07 1.78; F 1.31 5.54 3.40; Si 1.34 5.53 1.80; F 1.68 2.60 3.45; Si 1.59 2.52 1.86; F 6.96 5.78 3.45; Si 6.92 5.63 1.86; F 9.19 2.76 3.40; Si 9.27 2.70 1.80; F 2.20 9.57 3.40; Si 2.29 9.52 1.80"}}, {"copies": 11, "per_nm²": 10.7, "each_further_copy_eV": {"rev-vdW-DF2": -0.86, "r²SCAN+rVV10": -1.29, "optB88-vdW": -0.59, "RPBE": -0.05, "range": "1.24 eV, 178% of their mean size (0.70 eV without RPBE)", "signs": "agree"}, "mean_of_all_copies_eV": {"rev-vdW-DF2": -2.63, "r²SCAN+rVV10": -2.95, "optB88-vdW": -2.52, "RPBE": -2.0}, "in_rev-vdW-DF2": {"copies_by_their_bonds": {"Si to 3 Ir": 11}, "bonds_to_the_slab_Å": {"Si–Ir": "2.27 to 2.37"}, "to_the_nearest_other_copy_Å": "2.66 to 2.84", "contacts_of_bonding_length_between_copies": {"Si–Si": 9}, "mean_bader_charge_e": 1.09, "work_function_eV": 5.77, "largest_move_of_a_slab_atom_Å": 0.25, "the_last_copy's_wavenumbers_cm-1": "144 160 301 312 328 893", "structure_Å": "F 1.30 6.98 3.39; Si 1.36 6.91 1.80; F 5.36 8.06 3.41; Si 5.41 7.95 1.82; F 5.36 2.95 3.41; Si 5.43 3.05 1.82; F 1.38 2.35 3.47; Si 1.37 2.35 1.87; F 3.12 4.77 3.40; Si 2.91 4.74 1.81; F -2.86 9.09 3.40; Si -2.77 9.29 1.82; F 6.84 5.51 3.49; Si 6.84 5.50 1.89; F -1.13 5.51 3.41; Si -1.25 5.52 1.82; F -1.58 2.65 3.40; Si -1.45 2.48 1.82; F 5.43 0.10 3.40; Si 5.33 0.09 1.80; F 8.32 -0.03 3.39; Si 8.35 0.06 1.80"}}, {"copies": 12, "per_nm²": 11.6, "mean_of_all_copies_eV": {"rev-vdW-DF2": -2.5, "r²SCAN+rVV10": -2.82, "optB88-vdW": -2.41, "RPBE": -1.87}, "in_rev-vdW-DF2": {"copies_by_their_bonds": {"Si to 3 Ir": 9, "Si to 4 Ir": 3}, "bonds_to_the_slab_Å": {"Si–Ir": "2.29 to 2.52"}, "to_the_nearest_other_copy_Å": "2.49 to 2.79", "contacts_of_bonding_length_between_copies": {"Si–Si": 11}, "mean_bader_charge_e": 1.05, "work_function_eV": 5.99, "largest_move_of_a_slab_atom_Å": 1.61, "the_last_copy_is_bonded": "Si to 4 Ir", "the_last_copy's_wavenumbers_cm-1": "129 198 268 293 341 862", "structure_Å": "F 6.93 1.05 3.49; Si 6.86 0.98 1.90; F 3.95 0.87 3.44; Si 4.04 0.82 1.85; F -2.95 7.68 3.34; Si -3.69 7.25 1.97; F 1.55 2.26 3.45; Si 1.54 2.26 1.86; F 2.66 7.91 3.50; Si 3.05 7.69 1.95; F 9.45 2.28 3.44; Si 9.45 2.22 1.85; F 0.02 4.86 3.44; Si 0.07 4.89 1.85; F 5.42 9.43 3.41; Si 5.42 8.96 1.87; F -0.17 7.65 3.49; Si -0.15 7.74 1.90; F -2.74 4.73 3.39; Si -2.86 4.80 1.79; F 5.51 3.44 3.34; Si 5.52 4.30 1.97; F 2.73 4.77 3.41; Si 3.14 5.00 1.87"}}, {"copies": 14, "per_nm²": 13.6, "mean_of_all_copies_eV": {"rev-vdW-DF2": -1.98, "r²SCAN+rVV10": -2.26, "optB88-vdW": -1.88, "RPBE": -1.32}, "in_rev-vdW-DF2": {"copies_by_their_bonds": {"Si to 3 Ir": 14}, "bonds_to_the_slab_Å": {"Si–Ir": "2.28 to 2.75"}, "to_the_nearest_other_copy_Å": "2.31 to 2.49", "contacts_of_bonding_length_between_copies": {"Si–Si": 24}, "mean_bader_charge_e": 0.8, "work_function_eV": 6.15, "largest_move_of_a_slab_atom_Å": 0.48, "the_last_copy's_wavenumbers_cm-1": "197 240 292 341 341 897", "structure_Å": "F 4.04 7.08 3.56; Si 4.27 7.06 1.98; F 1.31 2.35 3.56; Si 1.55 2.34 1.98; F 1.48 7.10 3.59; Si 1.06 7.15 2.05; F 9.66 2.37 3.59; Si 9.24 2.43 2.05; F -4.37 5.96 3.33; Si -4.31 6.96 2.02; F 3.81 1.23 3.33; Si 3.87 2.24 2.02; F -2.15 5.05 3.47; Si -2.79 4.65 2.04; F 0.58 9.77 3.47; Si -0.07 9.38 2.04; F 5.79 3.08 3.40; Si 6.74 2.80 2.09; F -2.39 7.80 3.40; Si -1.44 7.53 2.09; F 11.20 0.07 3.56; Si 11.23 -0.32 2.01; F 3.02 4.80 3.56; Si 3.05 4.41 2.01; F 0.29 4.74 3.34; Si 0.11 4.77 1.76; F 8.47 0.01 3.34; Si 8.29 0.04 1.76"}}, {"copies": 15, "per_nm²": 14.5, "mean_of_all_copies_eV": {"rev-vdW-DF2": -1.86, "r²SCAN+rVV10": -2.1, "optB88-vdW": -1.78, "RPBE": -1.2}, "in_rev-vdW-DF2": {"copies_by_their_bonds": {"Si to 3 Ir": 11, "Si to 1 Ir": 2, "Si to 2 Ir": 1, "Si to 4 Ir": 1}, "bonds_to_the_slab_Å": {"Si–Ir": "2.28 to 2.95"}, "to_the_nearest_other_copy_Å": "1.84 to 2.43", "contacts_of_bonding_length_between_copies": {"Si–Si": 25, "F–Si": 1}, "mean_bader_charge_e": 0.75, "work_function_eV": 6.31, "largest_move_of_a_slab_atom_Å": 1.53, "the_last_copy_is_bonded": "Si to 3 Ir", "the_last_copy's_wavenumbers_cm-1": "215 277 302 327 358 942", "structure_Å": "F 2.90 7.23 3.74; Si 2.02 7.03 2.37; F -0.94 2.61 3.76; Si -1.47 2.35 2.26; F 8.09 4.44 3.59; Si 8.19 5.24 2.18; F -5.29 7.38 3.28; Si -4.36 6.91 1.99; F 0.49 0.34 3.42; Si -0.32 -0.10 2.07; F 4.06 2.56 3.38; Si 4.34 1.67 2.07; F 5.42 4.68 3.45; Si 5.56 4.72 1.86; F 2.62 -0.70 3.52; Si 2.95 -0.33 1.96; F 2.83 9.73 4.62; Si 3.06 9.65 3.04; F 6.57 2.34 3.39; Si 7.08 2.05 1.86; F 5.57 -0.07 4.80; Si 5.30 -0.15 3.24; F 0.18 4.76 3.63; Si 0.37 5.16 2.09; F 2.96 4.70 3.41; Si 2.89 4.86 1.82; F -1.63 6.44 3.04; Si -0.48 7.50 1.97; F 1.59 2.52 3.46; Si 1.43 2.35 1.90"}}, {"copies": 16, "per_nm²": 15.5, "mean_of_all_copies_eV": {"rev-vdW-DF2": -1.72, "r²SCAN+rVV10": -1.98, "optB88-vdW": -1.62, "RPBE": -1.05}, "in_rev-vdW-DF2": {"copies_by_their_bonds": {"Si to 3 Ir": 12, "Si to 1 Ir": 2, "Si to 4 Ir": 2}, "bonds_to_the_slab_Å": {"Si–Ir": "2.23 to 2.81"}, "to_the_nearest_other_copy_Å": "2.32 to 2.52", "contacts_of_bonding_length_between_copies": {"Si–Si": 29}, "mean_bader_charge_e": 0.81, "work_function_eV": 6.45, "largest_move_of_a_slab_atom_Å": 1.72, "the_last_copy_is_bonded": "Si to 3 Ir", "the_last_copy's_wavenumbers_cm-1": "205 223 277 295 453 845", "structure_Å": "F 9.62 2.06 3.53; Si 9.34 2.44 1.99; F -1.40 7.09 3.60; Si -1.05 7.04 2.03; F 1.40 6.99 4.54; Si 1.25 6.93 2.95; F -2.93 4.90 3.59; Si -2.83 4.51 2.03; F 6.62 2.32 3.55; Si 6.95 2.44 1.99; F 4.06 2.38 3.34; Si 4.25 2.55 1.78; F -0.05 9.59 3.43; Si 0.30 9.06 1.95; F -3.69 7.38 3.77; Si -4.21 7.07 2.27; F 5.29 4.59 3.44; Si 5.15 5.37 2.01; F -2.49 9.56 3.41; Si -2.60 9.50 1.84; F 2.43 9.51 3.39; Si 3.01 9.20 1.87; F -4.92 9.82 3.62; Si -5.58 9.33 2.22; F 4.31 7.28 4.88; Si 4.52 7.40 3.31; F -0.37 4.34 3.37; Si 0.08 5.00 1.94; F 1.45 2.50 3.39; Si 1.36 2.35 1.82; F 2.71 4.48 3.72; Si 2.46 4.83 2.17"}}], "denser_layers": "The search stopped once further copies bound over 3.5 eV more weakly than a lone one on PET-MAD. Beyond 15 in the cell further copies bind over 3.5 eV more weakly than a lone one in rev-vdW-DF2, so those rows are forced packings. A real layer may saturate well before that, or take up more by rebuilding the face further.", "unevenness": "In rev-vdW-DF2 these counts lie above patches of a thinner and a denser layer: 14 (0.96 eV a cell), 15 (0.26 eV a cell). Either the copies gather into islands, or the denser layer rebuilds the face, or the cell or the search missed a lower arrangement.", "lower_structures": ["In rev-vdW-DF2, with 14 in the cell, a start in which a copy rose out of contact with the slab ended 3.08 eV a cell lower, so that layer is at best metastable.", "In rev-vdW-DF2, with 15 in the cell, a start in which a copy broke up ended 6.64 eV a cell lower, so that layer is at best metastable.", "In rev-vdW-DF2, with 16 in the cell, a start in which a copy broke up ended 10.35 eV a cell lower, so that layer is at best metastable."], "whether_the_methods_agree_on_further_copies": {"margin_eV": 0.05, "on_each_member's_sign": {"agree": 6, "disagree": 0}, "on_each_pair's_order": {"agree": 15, "disagree": 0}}, "doubts": ["Some of these results are doubtful; see the notes after them."], "notes_on_the_results": {"doubts": ["With 12, 15, 16 in the cell, atoms of the slab move by up to 1.7 Å, which the listed structures don't show. So those energies include a lifting of atoms or a rebuilding of the face, which wasn't searched for itself. They can lie several eV a cell above the lowest, so no further copy's energy is listed between such a row and the next."]}, "run_times": ["a search for a fragment's layers with the learned potential PET-MAD (128 atoms): 1,971 s on 16 vCPUs (AMD EPYC).", "anneals by molecular dynamics, and relaxations with a learned potential, and not DFT, 10 runs (98 to 128 atoms): 104 to 181 s each on one shared H100.", "relaxations with a learned potential, and not DFT, 10 runs (98 to 128 atoms): 1 to 3 s each on one shared H100.", "rev-vdW-DF2 relaxation of a slab in our DFT code, 43 runs (96 to 128 atoms): 58 to 951 s each on 16 vCPUs (AMD EPYC).", "rev-vdW-DF2 single point on a slab in our DFT code, with a search for lower electronic states, 12 runs (96 to 128 atoms): 30 to 782 s each on 16 vCPUs (AMD EPYC).", "r²SCAN+rVV10 single point on a slab in our DFT code, with a search for lower electronic states, 11 runs (96 to 128 atoms): 206 to 407 s each on 16 vCPUs (AMD EPYC, Intel Xeon).", "optB88-vdW single point on a slab in our DFT code, with a search for lower electronic states, 11 runs (96 to 128 atoms): 52 to 123 s each on 16 vCPUs (AMD EPYC).", "RPBE single point on a slab in our DFT code, with a search for lower electronic states, 11 runs (96 to 128 atoms): 39 to 83 s each on 16 vCPUs (AMD EPYC).", "rev-vdW-DF2 force constants of an adsorbate by finite differences in our DFT code, 10 runs (98 to 128 atoms): 232 to 377 s each on 16 vCPUs (AMD EPYC)."]}